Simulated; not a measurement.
{"formula": "AmAgZnP2", "space_group": "P3m1", "property": "Bader charges", "method": {"name": "r²SCAN, with Bader's analysis of the density", "program": "our DFT code", "known_error": "In our tests on over 100 crystals, our DFT code's and VASP's mean charges of an element differed by 0.01 e in the median, and by about 0.3 e at most, in perchlorates, where our DFT code's match a calculation with all the electrons."}, "notes": ["Sites are numbered by element in the order of the structure's list, and are given only where an element's atoms differ by 0.05 e or more.", "A Bader charge is not an oxidation state: in a salt it's usually smaller, and in an alloy it also counts how the atoms share the space.", "Our own script averages the atoms' charges, and gives any maximum of the density on a bond between two like atoms of a non-metal or metalloid to those atoms.", "Electrons between the atoms, as in an electride, count as an atom's unless the density has a maximum there.", "The values leave out spin–orbit coupling.", "The remaining notes are on the crystal's structure and ground state.", "Nearly all the compounds of Am from which the hull is built are copies of like elements' compounds, so a missing competing phase is likelier than usual.", "A partly filled 5f shell has several states in r²SCAN, and a calculation can end in one that is up to 0.1 eV per atom above the lowest, with another gap and another ranking of the magnetic orders. In our tests, r²SCAN's volumes for metals with moments on americium ran from 4 to 15% too large. In our tests against measurement, r²SCAN bound trivalent americium too weakly, by about 0.8 eV for each Am atom, and tetravalent by 0.4. So it can make americium divalent where it really isn't.", "The ground state's moments on americium are the spins alone, without the orbital moments that spin–orbit coupling brings. In trivalent americium, the usual kind, the orbital moment cancels the spin, so americium may really have no moment.", "DFT can miss strong correlation in the 5f bands of americium, so the real states at the Fermi level may be quite different.", "r²SCAN can give a metal moments that are too large, or that the real one lacks, and can choose the wrong order."], "caution": "The crystal's structure or ground state is in some doubt; see the notes after the results.", "structure": {"cell": {"a": 4.109, "c": 6.743}, "sites": [["Am", "1a", 0, 0, 0], ["Ag", "1b", "1/3", "2/3", 0.3626], ["Zn", "1c", "2/3", "1/3", 0.6183], ["P", "1b", "1/3", "2/3", 0.7456], ["P", "1c", "2/3", "1/3", 0.2377]], "relaxed_in": "r²SCAN", "starting_structure": "a guess, made by putting other elements into another crystal's structure, with its cell estimated from like compounds, by learned potentials and a fit to DFT's volumes"}, "values": {"mean_charges_e": {"Am": 1.44, "Ag": 0.08, "Zn": 0.65, "P": -1.09}, "charges_of_unlike_sites_e": {"P1": -1.17, "P2": -1.0}, "mean_basin_volumes_Å3": {"Am": 20.3, "Ag": 19.0, "Zn": 14.1, "P": 22.6}}, "ground_state": {"method": "r²SCAN", "program": "our DFT code", "energy_above_hull_meV_per_atom": 28, "magnetic_order": "ferromagnetic", "kind_of_order_is_decided_in_this_method": false}, "notes_on_the_results": {"notes": ["The remaining notes are on the crystal's structure and ground state.", "The magnetic order is undecided, since the lowest states are too close to rank with confidence."]}, "run_times": {"this_property": ["Our DFT code, r²SCAN single point with Bader charges (5 atoms, 1,176 k-points, spin-polarised): 2.7 min on 4 vCPUs (Intel Xeon)."]}}